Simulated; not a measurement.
{"formula": "NiGaAtO6", "space_group": "P-31c", "property": "band gap", "method": {"name": "HSE06, without phonons or spin–orbit coupling, but for the values that name the coupling", "program": "dft", "known_error": "In our tests on 44 magnetic insulators of 3d metals, HSE06 missed the measured gap, mostly an edge of absorption, by 0.7 eV on average, and was usually too wide."}, "notes": ["HSE06's band edges were sought on its k-mesh, at points where the ground state's bands lie at or near their edges, and where its own levels pointed to a narrower gap. So a place that symmetry doesn't fix is usually taken from those bands, and is only rough.", "That is with the moments along c, and is only an estimate, since a magnet's band edges may be other states in the two methods.", "Coordinates of k are in the reciprocal axes of the conventional cell.", "The remaining notes are on the crystal's structure and ground state.", "Nearly all the compounds of At from which the hull is built are copies of like elements' compounds, so a missing competing phase is likelier than usual.", "Spin–orbit coupling, left out unless a result names it, is strong in At. In our r²SCAN tests it raised four astatides' formation energies by 0.2 eV per At atom, lowered KAtF₄'s by as much, and narrowed the astatides' gaps by up to 0.9 eV.", "r²SCAN+U can choose the wrong magnetic order, or give one to a crystal that really has none."], "values": {"band_gap_eV": 1.8, "gap_type": "indirect", "valence_top_at": "near k = (0.67, −0.33, 0.3)", "conduction_bottom_at": "Γ", "least_direct_gap_eV": 2.12, "least_direct_gap_at": "Γ", "band_gap_with_spin_orbit_eV": 1.84, "sizes_of_the_largest_moments_within_atomic_spheres_μB": {"Ni": 1.75}}, "structure": {"cell": {"a": 5.131, "c": 8.904}, "sites": [["Ni", "2b", 0, 0, 0], ["Ga", "2c", "1/3", "2/3", 0.25], ["At", "2d", "2/3", "1/3", 0.25], ["O", "12i", -0.0033, 0.3453, 0.6291]], "relaxed_in": "r²SCAN+U (U = 2.4 eV on Ni)", "starting_structure": "a guess, made by putting other elements into another crystal's structure, with its cell estimated from like compounds, by learned potentials and a fit to DFT's volumes"}, "ground_state": {"method": "r²SCAN+U", "program": "dft", "energy_above_hull_meV_per_atom": 175, "band_gap_eV": 0.73, "band_gap_with_spin_orbit_eV": 0.77, "magnetic_order": "antiferromagnetic"}, "notes_on_the_results": {"notes": ["The gap with spin–orbit coupling is HSE06's, plus the 0.04 eV that the coupling adds to the gap in r²SCAN+U on this structure.", "The coupling changes the ground state's gap by at most a third, and on average narrows its direct gaps by under a third of the least one, so the bands are taken not to be inverted by it."]}, "run_times": {"this_property": ["HSE06 single point with band energies (18 atoms, 48 k-points, bands at 3 k-points, spin-polarised): 1.8 min on 16 vCPUs (Intel Xeon)."]}}